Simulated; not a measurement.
{"material": "Ba₀.₅Pb₀.₅SnO₃/K₀.₅Ag₀.₅TaO₃ on SrSnO₃(001)", "family": "junctions of perovskite oxides", "design": {"substrate": "SrSnO3", "face": "001", "first": "Ba0.5Pb0.5SnO3", "second": "K0.5Ag0.5TaO3"}, "junction": "Ba₀.₅Pb₀.₅SnO₃/K₀.₅Ag₀.₅TaO₃ on SrSnO₃(001)", "structure": "perovskite", "substrate": "SrSnO₃", "face": "(001)", "method": {"program": "dft", "version": "0.2.0 for most permittivities and relaxations of superlattices", "settings": "PAW at 520 eV. Each layer is relaxed in r²SCAN as a strained bulk crystal. Its band edges are those of a dielectric-dependent hybrid, which is PBE0 with its share of exact exchange set once to the inverse of the layer's electronic permittivity in r²SCAN. r²SCAN adds the shifts from a finer k-mesh and from spin–orbit coupling. The potentials at the atoms of an r²SCAN superlattice line up the two layers, whose middles are held while the interfaces relax, and the barriers are the mean of its two interfaces'."}, "check_against_measurements": {"summary": "The barrier for holes was compared with five measured junctions (Schafranek et al., 2011; Treske et al., 2015; Baniecki et al., 2017; Kim et al., 2019; Hoffmann et al., 2026), which are too few for a verdict. Two of the five are photoemission values that their authors think 0.3 and 0.4 eV too small, and two more junctions were left out since laboratories disagree. Its mean error was 0.58 eV in a value, more than the measured values' mean size of 0.34 eV, and 0.43 eV in a change between two junctions, which beats predicting no change (0.73 eV) only through one of the five. Two barriers calculated as 1.1 eV were measured as 0.16 and 0.30 eV, and one calculated as −0.54 eV as 0.15 eV. HSE06, which hadn't been chosen beforehand, did better on the same five, with 0.37 eV in a value and 0.16 eV in a change. The barrier for electrons did worse than predicting no change, with a mean error of 1.2 eV on six junctions, whose values were derived from valence offsets and gaps, or from tunnelling fits that their authors call underestimates (Kim et al., 2017 and 2019; Cho et al., 2021). Alloys and the gaps are unchecked.", "properties": {"barrier for holes": {"bar": "missed, with too few cases, an error in a change of 0.43 eV, against a bar of 0.35 and 0.73 for predicting no change, and an error in a value of 0.58 eV, against a bar of 0.17", "least_change_taken_as_resolved": "0.75 eV"}}, "failed": {"barrier for electrons": "an error in a change of 0.83 eV, against a bar of 0.13 and 0.27 for predicting no change"}}, "warnings": "An alloy is one small ordered cell, the interfaces are undoped, and the atoms don't vibrate. Whether a layer could be grown, or would relax its strain, separate or take another structure, is untested. Each bulk layer keeps a centre of inversion, so a ferroelectric is calculated unpolarised. The superlattice's free planes can polarise. In five junctions with a titanate, barring their moves in the plane changed the r²SCAN line-up by up to 0.05 eV. Relaxed in the DFT code's r²SCAN, eleven alloys' lattice constants lay from 0.1% below to 0.8% above the interpolated ones, so an alloy's strains can be out by that much. Two B cations in equal amounts are in rock-salt order, whose gap may be far from a random alloy's. The layers share an AO plane at one interface and a BO₂ plane at the other, and the barriers are the mean of the two. Those planes leave no charge even where the cations' valences differ, so any electron gas is left out.", "definitions": "The barrier for electrons is the second layer's conduction edge less the first's, and that for holes is the first's valence edge less the second's. Of the four methods, the last is the result, and the only one that the check against measurements speaks of. The substrate only sets the lattice in the plane. Strain is positive under tension, against a lattice that in an alloy is interpolated linearly between calculated ones.", "barriers_from_the_first_layer_into_the_second_eV": {"r²SCAN": {"electrons": 0.548, "holes": -0.128}, "HSE06": {"electrons": 0.702, "holes": 0.017}, "dielectric-dependent hybrid": {"electrons": 0.692, "holes": -0.113}, "that hybrid with spin–orbit coupling": {"electrons": 0.558, "holes": -0.117}}, "calculated_alignment": "staggered (type II)", "layers": [{"material": "Ba₀.₅Pb₀.₅SnO₃", "is_an_ordered_model_of_an_alloy": true, "strains_along_the_cell_vectors_in_the_plane_percent": [-1.34, -1.34], "principal_strains_in_the_plane_percent": [-1.34, -1.34], "strain_along_the_growth_percent": 1.63, "mean_bonds_A": {"Sn–O": 2.058}, "mean_B_O_B_angles_degrees": {"in the plane": 164.5, "across the plane": 172.8}, "electronic_permittivity_r2scan": 4.89, "share_of_exact_exchange": 0.205, "orbitals_of_the_edges_r2scan": {"valence": {"O 2s": 0.005, "O 2p": 0.735, "Sn 5p": 0.013, "Pb 6s": 0.242}, "conduction": {"O 2s": 0.177, "O 2p": 0.17, "Sn 5s": 0.611, "Ba 6s": 0.013, "Pb 6s": 0.025}}, "gap_eV": {"r²SCAN": 2.127, "HSE06": 2.795, "dielectric-dependent hybrid": 3.127, "that hybrid with spin–orbit coupling": 3.112}, "structure_before_relaxing_A": {"symbols": ["O", "O", "O", "O", "O", "O", "O", "O", "O", "O", "O", "O", "Sn", "Sn", "Sn", "Sn", "Ba", "Pb", "Ba", "Pb"], "cell": [[5.723, 0.0, 0.0], [0.0, 5.723, 0.0], [0.0, 0.0, 8.269899]], "positions": [[1.287675, 1.573825, -0.206769], [4.149175, 1.287675, 0.206769], [1.573825, 4.435325, -0.206769], [4.435325, 4.149175, 0.206769], [0.28612, 0.0, 2.067475], [2.57538, 2.8615, 2.067475], [1.573825, 1.287675, 4.341718], [4.435325, 1.573825, 3.92818], [1.287675, 4.149175, 4.341718], [4.149175, 4.435325, 3.92818], [-0.28612, 0.0, 6.202424], [3.14762, 2.8615, 6.202424], [0.0, 0.0, 0.0], [2.8615, 2.8615, 0.0], [0.0, 0.0, 4.134949], [2.8615, 2.8615, 4.134949], [2.8615, 0.0, 2.067475], [0.0, 2.8615, 2.067475], [2.8615, 0.0, 6.202424], [0.0, 2.8615, 6.202424]]}, "structure_after_relaxing_A": {"symbols": ["O", "O", "O", "O", "O", "O", "O", "O", "O", "O", "O", "O", "Sn", "Sn", "Sn", "Sn", "Ba", "Pb", "Ba", "Pb"], "cell": [[5.723, 0.0, 0.0], [0.0, 5.723, 0.0], [0.0, -0.028694, 8.336877]], "positions": [[1.232303, 1.602199, 8.277528], [4.106982, 1.247757, 0.045013], [1.616018, 4.446549, 8.291864], [4.490697, 4.092107, 0.059349], [0.074239, -0.007173, 2.084219], [2.671756, 2.854327, 2.084219], [1.616018, 1.23341, 4.213451], [4.490697, 1.616546, 4.109089], [1.232303, 4.07776, 4.227788], [4.106982, 4.460896, 4.123426], [5.648761, -0.02152, 6.252658], [3.051244, 2.83998, 6.252658], [0.0, -0.0, -0.0], [2.8615, 2.8615, 0.0], [0.0, -0.014347, 4.168439], [2.8615, 2.847153, 4.168439], [2.875764, -0.007173, 2.084219], [0.115346, 2.854327, 2.084219], [2.847236, -0.02152, 6.252658], [-0.115346, 2.83998, 6.252658]]}}, {"material": "K₀.₅Ag₀.₅TaO₃", "is_an_ordered_model_of_an_alloy": true, "strains_along_the_cell_vectors_in_the_plane_percent": [2.23, 2.23], "principal_strains_in_the_plane_percent": [2.23, 2.23], "strain_along_the_growth_percent": -0.33, "mean_bonds_A": {"Ta–O": 2.006}, "mean_B_O_B_angles_degrees": {"in the plane": 179.9, "across the plane": 179.9}, "electronic_permittivity_r2scan": 5.37, "share_of_exact_exchange": 0.186, "orbitals_of_the_edges_r2scan": {"valence": {"O 2p": 0.852, "Ag 4d": 0.146}, "conduction": {"Ta 5d": 0.979, "Ag 4d": 0.02}}, "gap_eV": {"r²SCAN": 2.547, "HSE06": 3.514, "dielectric-dependent hybrid": 3.706, "that hybrid with spin–orbit coupling": 3.552}, "structure_before_relaxing_A": {"symbols": ["O", "O", "O", "O", "O", "O", "O", "O", "O", "O", "O", "O", "Ta", "Ta", "Ta", "Ta", "K", "Ag", "K", "Ag"], "cell": [[5.723, 0.0, 0.0], [0.0, 5.723, 0.0], [0.0, 0.0, 7.81279]], "positions": [[1.287675, 1.573825, -0.195314], [4.149175, 1.287675, 0.195314], [1.573825, 4.435325, -0.195314], [4.435325, 4.149175, 0.195314], [0.286158, 0.0, 1.953197], [2.575342, 2.8615, 1.953197], [1.287675, 1.573825, 4.101709], [4.149175, 1.287675, 3.711081], [1.573825, 4.435325, 4.101709], [4.435325, 4.149175, 3.711081], [-0.286158, 0.0, 5.859592], [3.147658, 2.8615, 5.859592], [0.0, 0.0, 0.0], [2.8615, 2.8615, 0.0], [0.0, 0.0, 3.906395], [2.8615, 2.8615, 3.906395], [2.8615, 0.0, 1.953197], [0.0, 2.8615, 1.953197], [2.8615, 0.0, 5.859592], [0.0, 2.8615, 5.859592]]}, "structure_after_relaxing_A": {"symbols": ["O", "O", "O", "O", "O", "O", "O", "O", "O", "O", "O", "O", "Ta", "Ta", "Ta", "Ta", "K", "Ag", "K", "Ag"], "cell": [[5.723, 0.0, 0.0], [0.0, 5.723, 0.0], [0.0, 0.0, 7.890548]], "positions": [[1.430131, 1.431364, 7.888526], [4.293021, 1.431522, 0.001216], [1.429979, 4.291478, 7.889333], [4.292869, 4.291636, 0.002023], [0.002072, 0.000617, 1.972637], [2.858736, 2.86101, 1.972637], [1.430131, 1.431364, 3.947297], [4.293021, 1.431522, 3.944059], [1.429979, 4.291478, 3.94649], [4.292869, 4.291636, 3.943252], [5.720928, -0.000617, 5.917911], [2.864264, 2.86199, 5.917911], [0.0, 0.0, 0.0], [2.8615, 2.8615, 0.0], [0.0, 0.0, 3.945274], [2.8615, 2.8615, 3.945274], [2.861331, -2e-05, 1.972637], [-0.000567, 2.861596, 1.972637], [2.861669, 2e-05, 5.917911], [0.000567, 2.861404, 5.917911]]}}], "superlattice": {"thicknesses_A": {"Ba₀.₅Pb₀.₅SnO₃": 22.9, "K₀.₅Ag₀.₅TaO₃": 25.6}, "atoms_held": [1, 3, 6, 8, 11, 14, 17, 20, 23, 26, 29, 31, 34, 36, 39, 42, 45, 48, 51, 53, 56, 59, 63, 66, 70, 73, 76, 79, 82, 85, 89, 92, 95, 98, 102, 105, 108, 111, 115, 118], "structure_before_relaxing_A": {"symbols": ["O", "O", "O", "O", "O", "O", "O", "O", "O", "O", "O", "O", "O", "O", "O", "O", "O", "O", "O", "O", "O", "O", "O", "O", "O", "O", "O", "O", "O", "O", "O", "O", "O", "Sn", "Sn", "Sn", "Sn", "Sn", "Sn", "Sn", "Sn", "Sn", "Sn", "Sn", "Ba", "Ba", "Ba", "Pb", "Pb", "Pb", "Ba", "Ba", "Pb", "Pb", "Pb", "O", "O", "O", "O", "O", "O", "O", "O", "O", "O", "O", "O", "O", "O", "O", "O", "O", "O", "O", "O", "O", "O", "O", "O", "O", "O", "O", "O", "O", "O", "O", "O", "O", "O", "O", "O", "O", "O", "O", "Ta", "Ta", "Ta", "Ta", "Ta", "Ta", "Ta", "Ta", "Ta", "Ta", "Ta", "Ta", "Ta", "K", "K", "K", "Ag", "Ag", "Ag", "K", "K", "K", "K", "Ag", "Ag", "Ag"], "cell": [[5.723, 0.0, 0.0], [0.0, 5.723, 0.0], [0.0, -0.078908, 48.570693]], "positions": [[1.232303, 1.551984, 48.511344], [1.232303, 1.602199, 8.277528], [1.232303, 1.573505, 16.614405], [4.106982, 1.219063, 8.38189], [4.106982, 1.190369, 16.718767], [1.616018, 4.396334, 48.52568], [1.616018, 4.446549, 8.291864], [1.616018, 4.417855, 16.628741], [4.490697, 4.063413, 8.396226], [4.490697, 4.034719, 16.733103], [0.074239, 5.715827, 2.084219], [0.074239, 5.687133, 10.421096], [0.074239, 5.658439, 18.757973], [2.671756, 2.854327, 2.084219], [2.671756, 2.825633, 10.421096], [2.671756, 2.796939, 18.757973], [1.616018, 1.23341, 4.213451], [1.616018, 1.204716, 12.550328], [1.616018, 1.176022, 20.887205], [4.490697, 1.616546, 4.109089], [4.490697, 1.587852, 12.445966], [4.490697, 1.559158, 20.782843], [1.232303, 4.07776, 4.227788], [1.232303, 4.049066, 12.564665], [1.232303, 4.020372, 20.901542], [4.106982, 4.460896, 4.123426], [4.106982, 4.432202, 12.460303], [4.106982, 4.403508, 20.79718], [5.648761, 5.70148, 6.252658], [5.648761, 5.672786, 14.589535], [3.051244, 2.83998, 6.252658], [3.051244, 2.811286, 14.589535], [3.051244, 2.782592, 22.926412], [0.0, -0.0, -0.0], [0.0, 5.694306, 8.336877], [0.0, 5.665612, 16.673754], [2.8615, 2.832806, 8.336877], [2.8615, 2.804112, 16.673754], [0.0, 5.708653, 4.168439], [0.0, 5.679959, 12.505316], [0.0, 5.651265, 20.842193], [2.8615, 2.847153, 4.168439], [2.8615, 2.818459, 12.505316], [2.8615, 2.789765, 20.842193], [2.875764, 5.715827, 2.084219], [2.875764, 5.687133, 10.421096], [2.875764, 5.658439, 18.757973], [0.115346, 2.854327, 2.084219], [0.115346, 2.825633, 10.421096], [0.115346, 2.796939, 18.757973], [2.847236, 5.70148, 6.252658], [2.847236, 5.672786, 14.589535], [5.607654, 2.83998, 6.252658], [5.607654, 2.811286, 14.589535], [5.607654, 2.782592, 22.926412], [1.430131, 1.352456, 24.897027], [1.430131, 1.352456, 32.787575], [1.430131, 1.352456, 40.678123], [4.293021, 1.352613, 24.900265], [4.293021, 1.352613, 32.790813], [4.293021, 1.352613, 40.681361], [4.293021, 1.431522, 0.001216], [1.429979, 4.21257, 24.897834], [1.429979, 4.21257, 32.788382], [1.429979, 4.21257, 40.67893], [4.292869, 4.212728, 24.901072], [4.292869, 4.212728, 32.79162], [4.292869, 4.212728, 40.682168], [4.292869, 4.291636, 0.002023], [0.002072, 5.644708, 26.871686], [0.002072, 5.644708, 34.762234], [0.002072, 5.644708, 42.652782], [2.858736, 2.782102, 26.871686], [2.858736, 2.782101, 34.762234], [2.858736, 2.782101, 42.652782], [1.430131, 1.352456, 28.846346], [1.430131, 1.352456, 36.736894], [1.430131, 1.352456, 44.627442], [4.293021, 1.352613, 28.843108], [4.293021, 1.352613, 36.733656], [4.293021, 1.352613, 44.624204], [1.429979, 4.21257, 28.845539], [1.429979, 4.21257, 36.736087], [1.429979, 4.21257, 44.626635], [4.292869, 4.212727, 28.842301], [4.292869, 4.212727, 36.732849], [4.292869, 4.212727, 44.623397], [5.720928, 5.643475, 22.926412], [5.720928, 5.643475, 30.81696], [5.720928, 5.643475, 38.707508], [5.720928, 5.643475, 46.598056], [2.864264, 2.783081, 30.81696], [2.864264, 2.783081, 38.707508], [2.864264, 2.783081, 46.598056], [0.0, 5.644092, 24.899049], [0.0, 5.644092, 32.789597], [0.0, 5.644092, 40.680145], [2.8615, 2.782592, 24.899049], [2.8615, 2.782592, 32.789597], [2.8615, 2.782592, 40.680145], [2.8615, 2.8615, -0.0], [0.0, 5.644092, 28.844323], [0.0, 5.644092, 36.734871], [0.0, 5.644092, 44.625419], [2.8615, 2.782592, 28.844323], [2.8615, 2.782592, 36.734871], [2.8615, 2.782592, 44.625419], [2.861331, 5.644072, 26.871686], [2.861331, 5.644072, 34.762234], [2.861331, 5.644072, 42.652782], [5.722433, 2.782688, 26.871686], [5.722433, 2.782688, 34.762234], [5.722433, 2.782688, 42.652782], [2.861669, 5.644112, 22.926412], [2.861669, 5.644112, 30.81696], [2.861669, 5.644112, 38.707508], [2.861669, 5.644112, 46.598056], [0.000567, 2.782495, 30.81696], [0.000567, 2.782495, 38.707508], [0.000567, 2.782495, 46.598056]]}, "structure_after_relaxing_A": {"symbols": ["O", "O", "O", "O", "O", "O", "O", "O", "O", "O", "O", "O", "O", "O", "O", "O", "O", "O", "O", "O", "O", "O", "O", "O", "O", "O", "O", "O", "O", "O", "O", "O", "O", "Sn", "Sn", "Sn", "Sn", "Sn", "Sn", "Sn", "Sn", "Sn", "Sn", "Sn", "Ba", "Ba", "Ba", "Pb", "Pb", "Pb", "Ba", "Ba", "Pb", "Pb", "Pb", "O", "O", "O", "O", "O", "O", "O", "O", "O", "O", "O", "O", "O", "O", "O", "O", "O", "O", "O", "O", "O", "O", "O", "O", "O", "O", "O", "O", "O", "O", "O", "O", "O", "O", "O", "O", "O", "O", "O", "Ta", "Ta", "Ta", "Ta", "Ta", "Ta", "Ta", "Ta", "Ta", "Ta", "Ta", "Ta", "Ta", "K", "K", "K", "Ag", "Ag", "Ag", "K", "K", "K", "K", "Ag", "Ag", "Ag"], "cell": [[5.723, 0.0, 0.0], [0.0, 5.723, 0.0], [0.0, -0.078908, 48.570693]], "positions": [[1.461432, 1.382791, 48.629516], [1.232303, 1.602199, 8.277528], [1.242461, 1.560927, 16.632101], [4.106982, 1.219063, 8.38189], [4.097087, 1.174875, 16.733879], [1.487541, 4.197459, 48.672626], [1.616018, 4.446549, 8.291864], [1.615965, 4.415698, 16.640864], [4.490697, 4.063413, 8.396226], [4.502899, 4.021932, 16.70061], [-0.004585, 5.871291, 2.085484], [0.074239, 5.687133, 10.421096], [0.037208, 5.501673, 18.766366], [2.931098, 2.81734, 2.062201], [2.671756, 2.825633, 10.421096], [2.724212, 2.839353, 18.765401], [1.607179, 1.240727, 4.208146], [1.616018, 1.204716, 12.550328], [1.574088, 1.202368, 20.840503], [4.480958, 1.611837, 4.140684], [4.490697, 1.587852, 12.445966], [4.471043, 1.552145, 20.811515], [1.261136, 4.113107, 4.160247], [1.232303, 4.049066, 12.564665], [1.210276, 4.013624, 20.887514], [4.126606, 4.442461, 4.123101], [4.106982, 4.432202, 12.460303], [4.170638, 4.327431, 20.868938], [5.655514, 5.566002, 6.250637], [5.648761, 5.672786, 14.589535], [3.040395, 2.870507, 6.249096], [3.051244, 2.811286, 14.589535], [2.96862, 2.777176, 22.941988], [-0.002121, -0.025009, 0.006319], [0.0, 5.694306, 8.336877], [-0.001036, 5.673142, 16.674719], [2.8615, 2.832806, 8.336877], [2.861812, 2.801152, 16.681894], [-0.001448, 5.707582, 4.165321], [0.0, 5.679959, 12.505316], [-0.00413, 5.667762, 20.857121], [2.83928, 2.85093, 4.158331], [2.8615, 2.818459, 12.505316], [2.83128, 2.785041, 20.853033], [2.843108, 5.698404, 2.07039], [2.875764, 5.687133, 10.421096], [2.87112, 5.664944, 18.792931], [-0.156534, 2.701442, 2.077191], [0.115346, 2.825633, 10.421096], [0.081234, 2.93661, 18.754123], [2.847449, 5.718254, 6.246874], [2.847236, 5.672786, 14.589535], [5.597222, 2.963583, 6.253318], [5.607654, 2.811286, 14.589535], [5.547484, 2.835238, 22.7165], [1.437882, 1.370089, 24.89322], [1.430131, 1.352456, 32.787575], [1.438665, 1.361961, 40.671918], [4.308596, 1.348318, 24.922331], [4.293021, 1.352613, 32.790813], [4.282262, 1.358935, 40.675434], [4.272938, 1.461652, 0.083105], [1.450408, 4.21325, 24.883717], [1.429979, 4.21257, 32.788382], [1.426499, 4.220268, 40.681029], [4.324195, 4.212067, 24.910394], [4.292869, 4.212728, 32.79162], [4.301029, 4.216726, 40.684536], [4.274318, 4.247494, 0.09633], [0.028569, 5.641617, 26.873654], [0.002072, 5.644708, 34.762234], [0.004536, 5.69486, 42.650829], [2.901881, 2.789663, 26.87216], [2.858736, 2.782101, 34.762234], [2.859631, 2.790931, 42.648161], [1.43663, 1.36223, 28.847652], [1.430131, 1.352456, 36.736894], [1.447653, 1.357943, 44.621628], [4.300202, 1.344472, 28.84047], [4.293021, 1.352613, 36.733656], [4.277729, 1.358016, 44.616534], [1.434231, 4.205803, 28.850604], [1.429979, 4.21257, 36.736087], [1.429738, 4.208668, 44.616377], [4.298053, 4.227285, 28.842536], [4.292869, 4.212727, 36.732849], [4.300028, 4.206879, 44.612081], [5.702497, 5.652302, 22.937816], [5.729005, 5.645221, 30.81769], [5.720928, 5.643475, 38.707508], [5.724115, 5.677072, 46.559929], [2.894348, 2.783569, 30.813049], [2.864264, 2.783081, 38.707508], [2.8686, 2.792469, 46.60946], [-0.113803, 5.658268, 24.896436], [0.0, 5.644092, 32.789597], [0.002761, 5.503208, 40.68619], [2.729182, 2.789857, 24.901391], [2.8615, 2.782592, 32.789597], [2.864012, 2.656145, 40.676151], [2.838577, 2.855298, -0.01854], [-0.129941, 5.645805, 28.840868], [0.0, 5.644092, 36.734871], [0.003594, 5.489621, 44.635842], [2.713986, 2.78481, 28.845437], [2.8615, 2.782592, 36.734871], [2.863014, 2.652858, 44.605131], [2.794781, 5.647753, 26.873293], [2.861331, 5.644072, 34.762234], [2.864401, 5.571591, 42.650689], [5.563921, 2.792183, 26.903031], [5.722433, 2.782688, 34.762234], [5.724118, 2.617397, 42.644687], [2.809998, 5.645674, 22.889596], [2.825805, 5.64551, 30.821517], [2.861669, 5.644112, 38.707508], [2.865307, 5.603388, 46.599484], [-0.083784, 2.784544, 30.846047], [0.000567, 2.782495, 38.707508], [-0.016518, 2.648976, 46.566404]]}}, "run_times": ["r²SCAN relaxation of a strained layer in the DFT code, 4 runs (20 atoms): 18 to 103 s each on 16 vCPUs (AMD EPYC, Intel Xeon).", "r²SCAN bands and permittivity of a strained layer in the DFT code, 2 runs (20 atoms): 106 to 110 s each on 16 vCPUs (Intel Xeon).", "r²SCAN, HSE06, dielectric-dependent hybrid and spin–orbit levels of a strained layer in the DFT code, 2 runs (20 atoms): 108 to 218 s each on 16 vCPUs (AMD EPYC, Intel Xeon).", "r²SCAN relaxation of the superlattice (120 atoms): 650 s on 16 vCPUs (Intel Xeon)."]}